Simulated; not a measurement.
{"formula": "BiInSn2Te4", "space_group": "I-4m2", "property": "Mössbauer parameters", "of": {"nucleus": "119Sn"}, "method": {"name": "r²SCAN+rVV10", "program": "dft", "known_error": "In our tests its isomer shifts missed 27 measured ones by 0.12 mm/s on average, and its splittings were typically a quarter off, and too large for tin(II)."}, "notes": ["The parameters are for atoms at rest. Velocities are for the γ ray of 23.87 keV. The splitting has the sign of eQVzz, for the excited level's tabulated quadrupole moment Q of −132 mb (Stone, IAEA, INDC(NDS)-0833, 2021). A site's number counts its element's sites in the structure's order.", "The isomer shift is against CaSnO₃ or SnO₂, from the density at the nucleus by a straight line that is fitted to the measured shifts of 27 sites. How well it ranks similar crystals hasn't been tested.", "Spin–orbit coupling is left out, which can move the gradients at and beside Bi, In, Sn and Te. In our tests it moved some heavy elements' by next to nothing, and Bi's in Bi₂Se₃ by over half."], "values": {"sites": {"Sn1": {"isomer_shift_mm_per_s": 3.39, "quadrupole_splitting_mm_per_s": 0.09}, "Sn2": {"isomer_shift_mm_per_s": 3.44, "quadrupole_splitting_mm_per_s": 0.13, "Vzz_1e21_V_per_m2": -1.57, "asymmetry": 0, "Vzz_axis": "along c (towards a neighbouring Te)"}}, "mean_isomer_shift_mm_per_s": 3.42}, "structure": {"cell": {"a": 6.342, "c": 12.64}, "sites": [["Bi", "2a", 0, 0, 0], ["In", "2c", 0, 0.5, 0.25], ["Sn", "2b", 0, 0, 0.5], ["Sn", "2d", 0, 0.5, 0.75], ["Te", "4e", 0, 0, 0.2499], ["Te", "4f", 0, 0.5, 0.5009]], "relaxed_in": "r²SCAN+rVV10", "starting_structure": "a calculated one from the Alexandria database"}, "ground_state": {"method": "r²SCAN+rVV10", "program": "dft", "energy_above_hull_meV_per_atom": 48, "magnetic_order": "none"}, "notes_on_the_results": {"notes": ["At Sn1, a coarser mesh of k-points changes the quadrupole splitting by 0.04 mm/s.", "So its gradient, in 10²¹ V/m², isn't given as a value: Vzz = −1.05 along c (towards a neighbouring Te) and η = 0.", "At Sn2, a coarser mesh of k-points changes the quadrupole splitting by 0.01 mm/s.", "By Löwdin's projections, Sn1's valence shell holds 1.86 s and 2.00 p electrons, of which the p orbital along the axis of Vzz holds 0.68 electrons, and the two across it 0.66 each on average; Sn2's valence shell holds 1.86 s and 1.98 p electrons, of which the p orbital along the axis of Vzz holds 0.67 electrons, and the two across it 0.66 each on average. These counts move charge from anions to cations, so they compare only between sites with like neighbours, and to about 0.03 electron. In our tests an imbalance of under 0.2 electron followed the gradient poorly. In a few test crystals an s electron was worth about +3.6 mm/s of shift, and a p electron −0.4.", "The remaining notes are on the crystal's structure and ground state.", "Spin–orbit coupling takes the ground state's density of states at the Fermi level from 0.21 to 0.07 per eV per atom."]}, "run_times": {"this_property": ["r²SCAN+rVV10 single point with electric field gradients, 2 runs (8 atoms): 17 s (800 k-points) and 23 s (1,600 k-points) on 16 vCPUs (AMD EPYC).", "r²SCAN+rVV10 single point (8 atoms, 392 k-points): 42 s on 4 vCPUs (AMD EPYC).", "Together these used 13 vCPU-minutes."]}}